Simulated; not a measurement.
{"formula": "Ba2PuO2(PO4)2", "space_group": "C2/m", "property": "orbital make-up of the electronic states", "method": {"name": "r²SCAN+U (U = 1 eV on Pu), with Löwdin's projections of the states", "program": "dft", "known_error": "We haven't tested it with a U on an f shell, and without a U another choice of orbitals often changes a share by 10 to 60% of itself, and typically moves a centre by 0.1 eV, or by 0.3 for an early metal's d and 0.7 for a metal's p."}, "notes": ["The DFT code projects the states on free atoms' orbitals, made orthogonal by Löwdin's method, and our own script averages over energy, so counts and shares are approximate.", "A shell's centre is the mean energy of the middle 80% of its filled states, over all its element's atoms, and its marks are the means around their 10% and 90% points. Its count includes its share of the bonds, so a formally empty shell has one too.", "What a shell has below the lowest energy that is counted, as in the 2s bands of N, O and F, is left out, so its count can be short.", "Energies are from the valence-band top, and states are counted down to −12 eV, or −17 for Ba 5p. A shell may have gaps between its marks, so its centre is a mean and needn't be a level. Weight in a distant band can pull a mark far out, and the centre too.", "The U lowers the filled states of the shell that it acts on and raises the empty ones, so these figures depend on its size.", "In reality the 5f states of Pu are much changed by spin–orbit coupling and by correlation, which are left out, so their figures are only a rough guide.", "The shares of the highest filled and the lowest empty state are means over any states that are degenerate with them. Those within 0.3 eV can differ, since a flatter band nearby can outweigh that state.", "The rest of the states lies in shells that aren't named, such as most elements' outer s, or in no orbital, as between the atoms. Most metals' empty p shells aren't projected on, so their neighbours' counts and shares take in part of that weight.", "The empty d shell of Ba is projected on for the shares, and not for the counts.", "The d shells of Ba and Pu are wide enough to take in part of the neighbours' states, so their weight in the filled states can be too high.", "These states are calculated without spin–orbit coupling, which would split Ba 5p.", "The remaining notes are on the crystal's structure and ground state.", "With spin–orbit coupling a gap in r²SCAN+U is usually too narrow, so it needn't be nearer the real one than the gap without.", "r²SCAN+U can choose the wrong magnetic order, or give one to a crystal that really has none."], "caution": "The crystal's structure or ground state is in some doubt; see the notes after the results.", "structure": {"cell": {"a": 12.492, "b": 5.514, "c": 6.96, "beta": 102.9}, "sites": [["Ba", "4i", 0.3354, 0, 0.2928], ["Pu", "2a", 0, 0, 0], ["P", "4i", 0.3518, 0, 0.7788], ["O", "4i", 0.0193, 0, 0.7591], ["O", "4i", 0.2415, 0, 0.6314], ["O", "4i", 0.4478, 0, 0.6781], ["O", "8j", 0.1415, 0.2755, 0.0811]], "relaxed_in": "r²SCAN+U (U = 1 eV on Pu)", "starting_structure": "a guess, made by putting other elements into another crystal's structure, and relaxing or resizing it with learned potentials"}, "values": {"filled_shells": {"Ba 5p": {"electrons_per_atom": 5.9, "centre_eV": -10.21, "lower_mark_eV": -10.3, "upper_mark_eV": -9.3}, "Pu 6d": {"electrons_per_atom": 1.6, "centre_eV": -3.9, "lower_mark_eV": -6.4, "upper_mark_eV": -2.2}, "Pu 5f": {"electrons_per_atom": 4.8, "centre_eV": -1.87, "lower_mark_eV": -3.5, "upper_mark_eV": -0.6}, "P 3p": {"electrons_per_atom": 1.1, "centre_eV": -4.58, "lower_mark_eV": -5.5, "upper_mark_eV": -2.5}, "O 2p": {"electrons_per_atom": 4.9, "centre_eV": -2.49, "lower_mark_eV": -5.3, "upper_mark_eV": -0.4}}, "shares_within_0.3_eV_of_the_valence_band_top_percent": {"O 2p": 92, "Pu 5f": 4, "Ba 5d": 1, "the rest": 2}, "shares_within_0.3_eV_of_the_conduction_band_bottom_percent": {"Pu 5f": 89, "O 2p": 9, "the rest": 2}, "shares_of_the_highest_filled_state_percent": {"O 2p": 89, "Pu 5f": 8, "Ba 5d": 1, "the rest": 2}, "shares_of_the_lowest_empty_state_percent": {"Pu 5f": 92, "O 2p": 5, "the rest": 2}, "other_spins_edge_below_the_valence_band_top_eV": 0.05, "other_spins_edge_above_the_conduction_band_bottom_eV": 0.33, "top_and_bottom_have_opposite_spins": false}, "ground_state": {"method": "r²SCAN+U", "program": "dft", "energy_above_hull_meV_per_atom": 0, "magnetic_order": "ferromagnetic", "kind_of_order_is_decided_in_this_method": false}, "notes_on_the_results": {"notes": ["The highest energy at which Ba 5p holds most of the states is −10.07 eV, and the next band begins 2.55 eV above that.", "The remaining notes are on the crystal's structure and ground state.", "The ground state's moments on plutonium are the spins alone, without the orbital moments that spin–orbit coupling brings. The real moments on plutonium, and their order, may be quite different, or they may vanish.", "The magnetic order is undecided, since the lowest states are too close to rank with confidence.", "The electrons with a U may settle in several states, and this is the lowest that a search found in this cell."]}, "run_times": {"this_property": ["r²SCAN+U single point with density of states, 2 runs (15 atoms, 100 k-points, 968-point k-mesh for the density of states, spin-polarised): 48 to 75 s each on 16 vCPUs.", "Of these, the runs added for the analysis of the shells (methods run: r²SCAN+U) used 13 vCPU-minutes.", "Of these, the runs added for the analysis of the band edges (methods run: r²SCAN+U) used 20 vCPU-minutes.", "A calculation may also rest on runs that weren't added for it."]}}